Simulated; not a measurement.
{"formula": "La5Si2BO13", "space_group": "Pm", "property": "electric field gradients and quadrupole couplings", "method": {"name": "r²SCAN", "program": "dft", "known_error": "In our tests on 74 crystals, 83 quadrupole couplings of various elements lay typically 10% from the measured ones, and within 25% four times in five, though small ones can be far off."}, "notes": ["The gradients are for atoms at rest. Vzz is the tensor's principal value of largest size. A coupling is the size of eQVzz/h, for the isotope's tabulated quadrupole moment Q (Stone, IAEA, INDC(NDS)-0833, 2021). A site's number counts its element's sites in the structure's order.", "The remaining notes are on the crystal's structure and ground state.", "The gap in r²SCAN is typically 20 to 30% too narrow, by our tests."], "caution": "Some of these results are doubtful; see the notes after them.", "values": {"sites": {"La1": {"Vzz_1e21_V_per_m2": 8.26, "asymmetry": 0.81, "isotope": "139La", "quadrupole_coupling_size_MHz": 41.1, "highest_NQR_line_MHz": 8.2}, "La2": {"Vzz_1e21_V_per_m2": 8.96, "asymmetry": 0.33, "isotope": "139La", "quadrupole_coupling_size_MHz": 44.6, "highest_NQR_line_MHz": 9.46}, "La3": {"Vzz_1e21_V_per_m2": 7.44, "asymmetry": 0.28, "isotope": "139La", "quadrupole_coupling_size_MHz": 37.1, "highest_NQR_line_MHz": 7.88}, "La4": {"Vzz_1e21_V_per_m2": 7.88, "asymmetry": 0.97, "isotope": "139La", "quadrupole_coupling_size_MHz": 39.3, "highest_NQR_line_MHz": 7.56}, "La5": {"Vzz_1e21_V_per_m2": 9.92, "asymmetry": 0.5, "isotope": "139La", "quadrupole_coupling_size_MHz": 49.4, "highest_NQR_line_MHz": 10.3}, "La6": {"Vzz_1e21_V_per_m2": 5.27, "asymmetry": 0.48, "isotope": "139La", "quadrupole_coupling_size_MHz": 26.3, "highest_NQR_line_MHz": 5.5}, "La7": {"Vzz_1e21_V_per_m2": -16.6, "asymmetry": 0.04, "isotope": "139La", "quadrupole_coupling_size_MHz": 82.9, "highest_NQR_line_MHz": 17.8}, "La8": {"Vzz_1e21_V_per_m2": -15.7, "asymmetry": 0.08, "isotope": "139La", "quadrupole_coupling_size_MHz": 78.4, "highest_NQR_line_MHz": 16.8}, "Si1": {"Vzz_1e21_V_per_m2": -0.46, "asymmetry": 0.09}, "Si2": {"Vzz_1e21_V_per_m2": 0.72, "asymmetry": 0.36}, "Si3": {"Vzz_1e21_V_per_m2": 0.8, "asymmetry": 0.83}, "Si4": {"Vzz_1e21_V_per_m2": -0.88, "asymmetry": 0.16}, "B1": {"Vzz_1e21_V_per_m2": -0.2, "asymmetry": 0.48, "Vzz_axis": "towards a neighbouring O", "isotope": "11B", "quadrupole_coupling_size_MHz": 0.2, "highest_NQR_line_MHz": 0.104}, "B2": {"Vzz_1e21_V_per_m2": -0.112, "asymmetry": 0.13, "Vzz_axis": "along b", "isotope": "11B", "quadrupole_coupling_size_MHz": 0.11, "highest_NQR_line_MHz": 0.055}, "O1": {"Vzz_1e21_V_per_m2": 3.82, "asymmetry": 0.41, "isotope": "17O", "quadrupole_coupling_size_MHz": 2.36, "highest_NQR_line_MHz": 0.688}, "O2": {"Vzz_1e21_V_per_m2": 1.13, "asymmetry": 0.97, "isotope": "17O", "quadrupole_coupling_size_MHz": 0.7, "highest_NQR_line_MHz": 0.186}, "O3": {"Vzz_1e21_V_per_m2": 2.87, "asymmetry": 0.43, "isotope": "17O", "quadrupole_coupling_size_MHz": 1.78, "highest_NQR_line_MHz": 0.515}, "O4": {"Vzz_1e21_V_per_m2": 4.62, "asymmetry": 0.05, "isotope": "17O", "quadrupole_coupling_size_MHz": 2.86, "highest_NQR_line_MHz": 0.858}, "O5": {"Vzz_1e21_V_per_m2": 3.06, "asymmetry": 0.03, "isotope": "17O", "quadrupole_coupling_size_MHz": 1.89, "highest_NQR_line_MHz": 0.568}, "O6": {"Vzz_1e21_V_per_m2": 3.74, "asymmetry": 0.4, "isotope": "17O", "quadrupole_coupling_size_MHz": 2.31, "highest_NQR_line_MHz": 0.674}, "O7": {"Vzz_1e21_V_per_m2": 6.0, "asymmetry": 0.35, "isotope": "17O", "quadrupole_coupling_size_MHz": 3.71, "highest_NQR_line_MHz": 1.09}, "O8": {"Vzz_1e21_V_per_m2": 2.87, "asymmetry": 0.01, "isotope": "17O", "quadrupole_coupling_size_MHz": 1.78, "highest_NQR_line_MHz": 0.533}, "O9": {"Vzz_1e21_V_per_m2": 1.13, "asymmetry": 0.92, "isotope": "17O", "quadrupole_coupling_size_MHz": 0.697, "highest_NQR_line_MHz": 0.187}, "O10": {"Vzz_1e21_V_per_m2": 3.94, "asymmetry": 0.38, "isotope": "17O", "quadrupole_coupling_size_MHz": 2.44, "highest_NQR_line_MHz": 0.712}, "O11": {"Vzz_1e21_V_per_m2": 3.5, "asymmetry": 0.54, "isotope": "17O", "quadrupole_coupling_size_MHz": 2.16, "highest_NQR_line_MHz": 0.618}, "O12": {"Vzz_1e21_V_per_m2": 5.84, "asymmetry": 0.34, "isotope": "17O", "quadrupole_coupling_size_MHz": 3.62, "highest_NQR_line_MHz": 1.06}, "O13": {"Vzz_1e21_V_per_m2": 4.96, "asymmetry": 0.03, "isotope": "17O", "quadrupole_coupling_size_MHz": 3.07, "highest_NQR_line_MHz": 0.921}, "O14": {"Vzz_1e21_V_per_m2": 2.73, "asymmetry": 0.45, "isotope": "17O", "quadrupole_coupling_size_MHz": 1.69, "highest_NQR_line_MHz": 0.488}, "O15": {"Vzz_1e21_V_per_m2": 3.22, "asymmetry": 0.85, "isotope": "17O", "quadrupole_coupling_size_MHz": 1.99, "highest_NQR_line_MHz": 0.541}, "O16": {"Vzz_1e21_V_per_m2": 3.12, "asymmetry": 0.39, "isotope": "17O", "quadrupole_coupling_size_MHz": 1.93, "highest_NQR_line_MHz": 0.563}, "O17": {"Vzz_1e21_V_per_m2": 3.04, "asymmetry": 0.86, "isotope": "17O", "quadrupole_coupling_size_MHz": 1.88, "highest_NQR_line_MHz": 0.509}, "O18": {"Vzz_1e21_V_per_m2": 3.04, "asymmetry": 0.52, "isotope": "17O", "quadrupole_coupling_size_MHz": 1.88, "highest_NQR_line_MHz": 0.538}, "O19": {"Vzz_1e21_V_per_m2": 4.9, "asymmetry": 0.6, "isotope": "17O", "quadrupole_coupling_size_MHz": 3.03, "highest_NQR_line_MHz": 0.857}, "O20": {"Vzz_1e21_V_per_m2": 4.97, "asymmetry": 0.52, "isotope": "17O", "quadrupole_coupling_size_MHz": 3.08, "highest_NQR_line_MHz": 0.881}}}, "structure": {"cell": {"a": 9.532, "b": 7.235, "c": 9.552, "beta": 119.79}, "sites": [["La", "1a", 0, 0, 0], ["La", "1a", 0.2045, 0, 0.7482], ["La", "1a", 0.4925, 0, 0.242], ["La", "1b", 0.2357, 0.5, 0.2309], ["La", "1b", 0.4816, 0.5, 0.9836], ["La", "1b", 0.987, 0.5, 0.7752], ["La", "2c", 0.5872, 0.2482, 0.6713], ["La", "2c", 0.9033, 0.2518, 0.3283], ["Si", "1a", 0.2735, 0, 0.4053], ["Si", "1a", 0.6016, 0, 0.9648], ["Si", "1b", 0.2077, 0.5, 0.5978], ["Si", "1b", 0.6444, 0.5, 0.3704], ["B", "1a", 0.8347, 0, 0.6261], ["B", "1b", 0.8706, 0.5, 0.0316], ["O", "1a", 0.0781, 0, 0.3267], ["O", "1a", 0.2437, 0, 0.005], ["O", "1a", 0.3679, 0, 0.6011], ["O", "1a", 0.6533, 0, 0.5385], ["O", "1a", 0.7064, 0, 0.8729], ["O", "1a", 0.7216, 0, 0.1587], ["O", "1a", 0.8981, 0, 0.5121], ["O", "1b", 0.1116, 0.5, 0.4014], ["O", "1b", 0.2424, 0.5, 0.9933], ["O", "1b", 0.4021, 0.5, 0.6736], ["O", "1b", 0.5701, 0.5, 0.4895], ["O", "1b", 0.7567, 0.5, 0.8525], ["O", "1b", 0.7804, 0.5, 0.123], ["O", "1b", 0.8406, 0.5, 0.4707], ["O", "2c", 0.1453, 0.318, 0.651], ["O", "2c", 0.3331, 0.1821, 0.348], ["O", "2c", 0.4879, 0.182, 0.906], ["O", "2c", 0.5901, 0.319, 0.2537], ["O", "2c", 0.8906, 0.1686, 0.7346], ["O", "2c", 0.9766, 0.3308, 0.0794]], "relaxed_in": "r²SCAN", "starting_structure": "a calculated one from the Materials Project"}, "ground_state": {"method": "r²SCAN", "program": "dft", "energy_above_hull_meV_per_atom": 5, "magnetic_order": "none"}, "notes_on_the_results": {"notes": ["By Löwdin's projections, B1's p orbital along the axis of Vzz holds 0.61 electrons, and the two across it 0.60 each on average; B2's p orbital along the axis of Vzz holds 0.60 electrons, and the two across it 0.61 each on average. These counts move charge from anions to cations, so they compare only between sites with like neighbours, and to about 0.03 electron. In our tests an imbalance of under 0.2 electron followed the gradient poorly.", "Where the asymmetry is near 1, Vzz's sign and axis say little."]}, "run_times": {"this_property": ["r²SCAN single point with electric field gradients (42 atoms, 80 k-points): 39 s on 16 vCPUs (AMD EPYC).", "r²SCAN single point (42 atoms, 80 k-points): 53 s on 16 vCPUs (AMD EPYC).", "Together these used 25 vCPU-minutes."]}}